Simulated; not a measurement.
{"formula": "NbRh3", "space_group": "Pm-3m", "property": "the elastic constants, and the bulk, shear and Young's moduli", "method": {"name": "small strains, starting from the crystal as relaxed in revPBE", "program": "our DFT code", "run_in": "revPBE", "as_run": ["Our DFT code strained the relaxed crystal, in revPBE."], "in_general": "The cell is strained slightly along each independent direction, its atoms are relaxed, and the elastic constants are read from the stresses, in the ground state's own method and magnetic order. The moduli are Hill's means for a dense polycrystal at 0 K. They say how a perfect crystal gives at first, and nothing of when it yields or breaks. Our DFT code, VASP or ABINIT gives the forces and stresses, and our own scripts fit the constants to them. Outside our DFT code they also relax the atoms, and they correct VASP's stress for its cutoff."}, "notes": ["Our DFT code strained the relaxed crystal, in revPBE."], "structure": {"cell": {"a": 3.907}, "sites": [["Nb", "1a", 0, 0, 0], ["Rh", "3c", 0, 0.5, 0.5]], "relaxed_in": "revPBE", "starting_structure": "a measured one from the Crystallography Open Database"}, "values": {"bulk_modulus_in_GPa": 242, "shear_modulus_in_GPa": 144, "Young's_modulus_in_GPa": 360}, "notes_on_the_results": {"notes": ["Elastic constants in GPa (atoms relaxed under strains of about 2%): C₁₁ = 385, C₁₂ = 170, C₄₄ = 175.", "A polycrystal, by Hill's mean: bulk modulus 242 GPa, shear modulus 144 GPa, Young's modulus 360 GPa, Poisson's ratio 0.25."]}, "run_times": {"this_calculation": ["Our DFT code, revPBE relaxation in a fixed cell for the elastic constants, 2 runs (4 atoms, 19×19×19 k-mesh, 1 step): 8 to 10 s each on 16 vCPUs."]}}